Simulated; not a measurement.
{"formula": "Ti3NbGe2C2", "space_group": "P3m1", "property": "plasma frequency and Fermi velocity", "method": {"name": "r²SCAN", "program": "The DFT code and BoltzTraP2 26.3.1", "known_error": "In our tests on 28 metals, its plasma frequencies missed the measured ones by 13% in the median and were mostly too high, most of all in the magnets Fe and FeSn, at 1.7 and 2.6 times the measured."}, "notes": ["BoltzTraP2 interpolated the bands from 181 irreducible k-points. The sums over the Fermi surface are at 300 K, without spin–orbit coupling. The plasma frequency is Drude's, unscreened. All electrons are taken to have one mean free path λ, which isn't calculated. Correlations that make electrons heavier are left out."], "values": {"plasma_frequency_eV": 4.58, "rms_fermi_velocity_1e5_m_per_s": 4.85, "resistivity_times_mean_free_path_1e-16_ohm_m2": 12.6, "lowest_plasma_frequency_eV": 3.38, "highest_plasma_frequency_eV": 5.08, "resistivity_times_mean_free_path_along_best_axis_1e-16_ohm_m2": 10.4, "resistivity_times_mean_free_path_along_worst_axis_1e-16_ohm_m2": 21.6}, "structure": {"cell": {"a": 3.103, "c": 12.978}, "sites": [["Ti", "1a", 0, 0, 0], ["Ti", "1a", 0, 0, 0.3172], ["Ti", "1b", "1/3", "2/3", 0.4944], ["Nb", "1b", "1/3", "2/3", 0.8151], ["Ge", "1a", 0, 0, 0.6521], ["Ge", "1b", "1/3", "2/3", 0.1586], ["C", "1c", "2/3", "1/3", 0.4055], ["C", "1c", "2/3", "1/3", 0.9134]], "relaxed_in": "r²SCAN", "starting_structure": "a calculated one, made by putting other elements into a structure from the Materials Project or the Crystallography Open Database and relaxing it with the learned potential PET-OMat"}, "ground_state": {"method": "r²SCAN", "program": "dft", "energy_above_hull_meV_per_atom": 19, "magnetic_order": "none"}, "notes_on_the_results": {"notes": ["The plasma frequency is 5.08 eV in the ab plane and 3.38 along c, with a root mean square of 4.58. On their own k-mesh, these sums have 0.46 states per eV and atom at the Fermi level.", "The resistivity times λ is 10.4 × 10⁻¹⁶ Ω m² in the ab plane and 21.6 along c, with a harmonic mean of 12.6."]}, "run_times": {"this_property": ["r²SCAN single point with band energies, 2 runs (8 atoms, 441 k-points): 26 s (bands at 100 k-points) and 36 s (bands at 181 k-points) on 4 vCPUs (AMD EPYC).", "r²SCAN single point with band energies (8 atoms, 441 k-points, bands at 320 k-points): 17 s on 16 vCPUs (AMD EPYC).", "BoltzTraP2, band interpolation and Boltzmann transport, 2 runs (8 atoms, 6 bands): 6 s (100 irreducible k-points) and 6 s (181 irreducible k-points) on 4 vCPUs (AMD EPYC).", "Together these used 9.5 vCPU-minutes."]}}